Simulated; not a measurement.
{"step": "As• + H₂O → As–OH + H", "site": "a dangling bond on As, backed by one Al, one Ga and one In", "place": "1.0 Å into the In₀.₅Ga₀.₅As from interface 2, the lower As-terminated (001) face of In₀.₅Ga₀.₅As under Al₂O₃", "stack": "Al₂O₃ on As-terminated In₀.₅Ga₀.₅As(001)", "series": ["a molecule that passivates one dangling bond and frees an H atom (at H107, a dangling bond on As, backed by one Al, one Ga and one In) in a stack of Al₂O₃ on As-terminated In₀.₅Ga₀.₅As(001), by the molecule", "the step X• + H₂O → X–OH + H (X is the site's own atom), at the dangling bonds in a stack of Al₂O₃ on As-terminated In₀.₅Ga₀.₅As(001)"], "model": "The clean cell has 247 atoms and is 11.8 × 11.7 Å in the plane. It repeats 20 Å of In₀.₅Ga₀.₅As and 12 Å of amorphous Al₂O₃, with no vacuum. The cell is a periodic stack of 20 Å of In₀.₅Ga₀.₅As(001), at its own r²SCAN lattice in the plane, and 12 Å of amorphous Al₂O₃, of about 3.2 g/cm³. The alloy is ordered, with In and Ga in alternate planes that are normal to the interface. The channel's two faces have 13 As–Al and 4 As–H bonds, and 4 As–As between their own atoms. The film has just enough oxygen to close every shell. The learned potentials NEP89 and PET-MAD melted the film and cooled it over about 110 ps, with restraints that kept the faces' chosen bonds, the layers and a small dipole, and kept it from crystallising. It was chosen from several such quenches for a clean gap and a weak field in the channel, in r²SCAN. r²SCAN made and undid 12 defects in it, to let it settle, and relaxed its atoms and its period. A real interface has many local structures, and this is only one model. Its faces' As was allowed to bond to the film's metal but not to O, which sets a large dipole. Seven As atoms there are threefold. In HSE06 the film's bands, and probably its defects' levels with them, lie 1.7 eV lower against the channel than on a cation-terminated (001) face, and the barrier for electrons is 1.1 eV in place of 2.8. Measured barriers are nearer the latter.", "method": "Plane-wave PAW DFT in our DFT code, with waves that fade out about a cutoff of 510 eV and end at 561, the one k-point (¼, ¼, ¼) and 0.01 eV of Gaussian smearing. A model of springs sketched routes for this step, with its possible partners and the sides from which they meet. PET-MAD and another learned potential followed those, and proposed 8 routes. The meta-GGA r²SCAN took a single point at each one's top, and relaxed the ends of each, with all atoms free in a fixed lattice. It ran a climbing-image nudged elastic band of five inner images on 2 of them, and the one with about the lowest top is given, with a preference for the named bonds and for low ends. The screened hybrid HSE06 then relaxed that route's ends and band again. The values in the double range-separated hybrid HISS and the long-range corrected hybrid LC-ωPBE are single points on HSE06's structures. The values in r²SCAN+rVV10 and the GGA RPBE are single points on r²SCAN's structures. The periodic images of each stage's fitted dipole are removed by this study's own model of layered dielectrics. Every functional's start, top and end were solved with a search for lower electronic states. This is one step at one site of one model, and another mechanism can be lower. The energies have no vibrations, tunnelling or temperature.", "known_errors": "Against 10 measured activation energies of H₂'s reaction with dangling bonds and of the H's loss, with zero-point terms, HSE06 was 0.35 eV off on average (16% of their size). That missed our marks, but beat predicting no change between like cases. The others' mean misses were: HISS 0.36 eV (17%), r²SCAN 0.39 eV (18%). At the Si and Ge of a channel, its barriers counted from H₂ in the gas were on average 0.33 eV too low (21%), and its energies to free an H atom 0.48 eV too high (18%). Some of the measured barriers count from H₂ dissolved in the oxide, which could move that first error by 0.1 eV (6%) either way. Those are all in Si, SiGe, SiC or SiO₂, and no other material's, passivant's or step's energy was checked. In 162 cases drawn at random, a wider search from another seed found a top over 0.1 eV lower in r²SCAN for 11, by up to 1.05 eV (65% of its barrier). In 124 cases, VASP's r²SCAN barrier on the same structures differed by 0.01 eV on average (0.9%). A site alone was relaxed once from the clean stack's structure, with no search for lower forms. ", "notes": ["In HSE06 and r²SCAN the H that is given off ends bonded to As5, and not as a free atom.", "In HSE06 and r²SCAN the program warned that an end may lie above its minimum, which would make the barrier from it too low.", "In HSE06 the path from the end has to climb at least 0.67 eV out of a well past the top, which is more than its barrier. So no rate is given that way.", "In HSE06 the path passes a well of at least 0.67 eV, so it is more than one step, and only one of its tops was climbed.", "In HSE06 the path dips at least 0.67 eV under its start on that side of the top, so the barrier from that dip is higher.", "In r²SCAN the path from the end has to climb at least 1.18 eV out of a well past the top, which is more than its barrier. So no rate is given that way.", "In r²SCAN the path passes a well of at least 1.18 eV, so it is more than one step, and only one of its tops was climbed.", "In r²SCAN the path dips at least 1.15 eV under its start on that side of the top, so the barrier from that dip is higher.", "HSE06's band came to another top than r²SCAN's, with an atom over 0.7 Å away. So their barriers differ by the route as well as by the functional, and the top's vibrations aren't those of HSE06's."], "conventions": "The reaction energy is the end's less the start's. Each is this route's own local minimum, with the reactants or the products side by side, and their lowest form can lie well under it. Atoms keep their numbers in the clean stack, but for added ones and the site's own H, which follow those, and z runs across the layers. Each near atom is given in one periodic image, so a bond may cross the cell's edge. An IAO charge is an atom's charge in our DFT code's intrinsic atomic orbitals.", "bonds_in_HSE06": {"broken": ["As5–Al115", "Al188–O248", "O248–H250"], "formed": ["As2–O248", "As5–H250", "Al184–O214"]}, "reverse_barrier_eV": {"HSE06": 0.07, "HISS": 0.08, "LC-ωPBE": 0.07, "r²SCAN": 0.76, "r²SCAN+rVV10": 0.74, "RPBE": 0.69}, "agreement_of_the_functionals": {"all_give_the_reaction_energy_one_sign": true}, "paths": {"HSE06": {"distance_along_it_angstrom": [0.0, 3.28, 7.15, 10.4, 13.09, 16.56, 17.34], "uncorrected_energy_eV": [0.0, -0.36, -0.49, -0.4, -0.67, 0.94, 0.87], "lengths_angstrom": {"As2–O248": [3.11, 3.04, 2.95, 3.01, 3.01, 1.89, 1.86], "As5–Al115": [2.67, 2.9, 2.67, 2.92, 2.51, 3.14, 3.19], "As5–H250": [5.52, 6.58, 4.74, 3.91, 1.53, 1.51, 1.51], "Al184–O214": [2.48, 2.12, 2.22, 2.21, 2.18, 2.17, 2.15], "Al188–O248": [2.03, 1.91, 1.78, 1.76, 1.75, 2.55, 3.14], "O248–H250": [0.97, 0.98, 1.59, 3.19, 4.74, 5.33, 4.86]}}, "r²SCAN": {"distance_along_it_angstrom": [0.0, 1.39, 4.55, 7.34, 11.04, 14.08, 16.56], "uncorrected_energy_eV": [0.0, 0.02, -0.4, -1.15, 0.99, 1.64, 0.89], "lengths_angstrom": {"As2–O248": [3.12, 3.08, 3.03, 2.97, 2.02, 1.87, 1.87], "As5–Al115": [2.67, 2.72, 2.73, 2.72, 2.97, 2.72, 3.16], "As5–H250": [5.56, 6.64, 5.17, 4.05, 2.85, 2.05, 1.51], "Al184–O214": [2.51, 2.47, 2.19, 2.28, 2.15, 2.18, 2.17], "Al188–O248": [2.03, 1.98, 1.92, 1.77, 1.86, 3.09, 3.15], "O248–H250": [0.98, 0.98, 0.98, 2.9, 3.58, 3.11, 4.87]}}}, "hydrogen's_vibrations_in_r²SCAN": {"moving_atoms_with_all_others_held": ["H250"], "harmonic_modes_per_cm": {"start": [539, 1132, 3402], "top": [367, 712, 1180], "end": [532, 624, 2168]}, "note": "The top's unstable mode needs atoms that are held here, so it isn't among these, and the top's zero-point term keeps a mode too many.", "zero_point_energy_to_add_eV": {"barrier": {"H": -0.174, "D": -0.123}, "reverse_barrier": {"H": -0.066, "D": -0.047}, "reaction_energy": {"H": -0.108, "D": -0.077}}}, "electrons_in_HSE06": {"gap of In₀.₅Ga₀.₅As, eV": 0.52, "start": {"iao_charges": {"O248": -0.65, "H249": 0.39, "H250": 0.39, "As2": -0.35}, "hirshfeld_spins": {"As4": 0.68}, "localised orbitals over the valence edge of In₀.₅Ga₀.₅As": [{"eV": 0.57, "spin": "down", "filling": 0.0, "largest_shares": {"As4": 0.59}}]}, "top": {"iao_charges": {"O248": -0.72, "H249": 0.38, "H250": 0.01, "As2": 0.25}, "hirshfeld_spins": {"Al115": 0.19, "As5": 0.17, "As2": 0.16, "In13": 0.1}, "localised orbitals over the valence edge of In₀.₅Ga₀.₅As": [{"eV": 0.07, "spin": "up", "filling": 1.0, "largest_shares": {"Al115": 0.15, "As5": 0.14, "As2": 0.14, "In13": 0.07}}, {"eV": 0.9, "spin": "down", "filling": 0.0, "largest_shares": {"As2": 0.12, "Al115": 0.11, "As5": 0.11, "In13": 0.08}}]}, "end": {"iao_charges": {"O248": -0.74, "H249": 0.37, "H250": 0.01, "As2": 0.28}, "hirshfeld_spins": {"As2": 0.19, "Al115": 0.18, "As5": 0.16, "In13": 0.09}, "localised orbitals over the valence edge of In₀.₅Ga₀.₅As": [{"eV": 0.02, "spin": "up", "filling": 1.0, "largest_shares": {"As2": 0.15, "Al115": 0.14, "As5": 0.13, "In13": 0.07}}, {"eV": 0.84, "spin": "down", "filling": 0.0, "largest_shares": {"As2": 0.15, "Al115": 0.11, "As5": 0.11, "In13": 0.08}}]}}, "ends_in_HSE06": {"start": [{"atom": "O248", "bonds_angstrom": {"H250": 0.974, "H249": 0.981, "Al188": 2.03}, "bond_angles_degrees": [100.4, 106.9, 117.7]}, {"atom": "H249", "bonds_angstrom": {"O248": 0.981}}, {"atom": "H250", "bonds_angstrom": {"O248": 0.974}}, {"atom": "As2", "bonds_angstrom": {"Ga12": 2.477, "Al188": 2.666, "In13": 2.677}, "bond_angles_degrees": [93.8, 107.1, 118.0]}], "end": [{"atom": "O248", "bonds_angstrom": {"H249": 0.962, "As2": 1.855}, "bond_angles_degrees": [106.1]}, {"atom": "H249", "bonds_angstrom": {"O248": 0.962}}, {"atom": "H250", "bonds_angstrom": {"As5": 1.511}}, {"atom": "As2", "bonds_angstrom": {"O248": 1.855, "Ga12": 2.469, "Al188": 2.56, "In13": 2.918}, "bond_angles_degrees": [86.7, 89.3, 95.9, 106.7, 125.6, 127.6]}]}, "near_atoms_in_HSE06_angstrom": {"start": {"H250": [-3.13, 4.41, -1.45], "As5": [-0.89, -0.55, -0.53], "As6": [1.79, 2.18, -0.42], "As22": [1.25, -1.24, 2.3], "Ga14": [-0.33, -2.59, 0.92], "In9": [2.96, 0.11, 0.74], "In13": [-3.27, 0.46, 0.75], "As21": [-1.49, 1.76, 2.25], "Al147": [-0.33, -1.3, -2.83], "Ga16": [0.18, 3.27, 1.08], "Al115": [-2.72, 0.24, -2.31], "H249": [-4.2, 3.56, -0.67], "O175": [-2.87, 1.99, -2.79], "Al142": [-1.55, 2.7, -3.7], "O127": [-3.89, -0.8, -3.16], "As7": [-0.7, 5.09, -0.51], "O248": [-4.06, 4.12, -1.46], "As2": [-5.26, 1.32, -0.83], "Al111": [0.11, 4.73, -2.98], "O176": [-1.75, 4.44, -3.62], "O177": [5.33, -0.04, -3.46], "Al188": [-4.62, 2.83, -2.93], "Ga12": [5.65, 2.82, 0.9], "In15": [-2.9, -5.71, 0.98], "O160": [-3.63, -4.79, -3.29], "As20": [-4.73, 4.5, 2.23], "O231": [5.18, 3.27, -3.36], "As4": [-4.82, -4.37, -0.16], "Al218": [-5.24, -4.62, -2.51], "O163": [-4.47, 4.33, -4.0], "Al152": [-3.13, 5.45, -4.09], "Al184": [-5.6, 1.15, -9.17], "O214": [-5.57, 0.35, -11.52]}, "top, those over 0.1 Å from the start": {"H250": [0.0, 0.0, 0.0], "As5": [-0.84, -1.16, -0.47], "As22": [1.36, -1.28, 2.43], "Ga14": [-0.06, -2.86, 1.18], "In13": [-3.06, 0.29, 0.58], "Al115": [-2.86, 0.38, -2.32], "H249": [-2.88, 3.35, -0.98], "O175": [-2.99, 2.09, -2.92], "Al142": [-1.6, 2.78, -3.73], "O248": [-3.79, 3.65, -0.88], "As2": [-4.88, 2.11, -0.67], "Al188": [-4.76, 2.86, -3.1], "Ga12": [5.6, 3.1, 1.13], "In15": [-3.04, -5.71, 0.69], "O160": [-3.64, -4.66, -3.31], "As20": [-4.63, 4.56, 2.36], "As4": [-5.35, -4.97, -0.18], "O163": [-4.53, 4.47, -3.87], "Al152": [-3.15, 5.54, -4.03], "Al184": [-5.63, 1.1, -9.35], "O214": [-5.61, 0.4, -11.41]}, "end, those over 0.1 Å from the start": {"H250": [0.03, -0.01, 0.01], "As5": [-0.81, -1.18, -0.46], "As22": [1.38, -1.29, 2.43], "Ga14": [-0.03, -2.88, 1.19], "In13": [-3.05, 0.23, 0.57], "As21": [-1.45, 1.67, 2.19], "Al115": [-2.88, 0.4, -2.31], "H249": [-2.72, 3.22, -1.07], "O175": [-3.0, 2.13, -2.89], "Al142": [-1.61, 2.8, -3.74], "O127": [-3.94, -0.72, -3.2], "O248": [-3.38, 3.43, -0.4], "As2": [-4.78, 2.24, -0.65], "Al188": [-4.81, 2.87, -3.14], "Ga12": [5.64, 3.13, 1.15], "In15": [-3.02, -5.78, 0.68], "O160": [-3.64, -4.65, -3.32], "As20": [-4.62, 4.58, 2.41], "As4": [-5.33, -5.03, -0.2], "O163": [-4.55, 4.48, -3.86], "Al152": [-3.16, 5.55, -4.04], "Al184": [-5.63, 1.1, -9.37], "O214": [-5.61, 0.4, -11.4]}}, "other_routes_in_r²SCAN": ["Its top lies 0.71 eV under the given one's, and in it As1–As2 also breaks.", "Its end relaxed to quite another structure."], "run_times": ["r²SCAN relaxation in our DFT code (247 atoms): 162 s on 16 vCPUs (AMD EPYC).", "r²SCAN single point with a search for lower states in our DFT code, 5 runs (246 to 249 atoms): 108 to 301 s each on 32 vCPUs (AMD EPYC, Intel Xeon).", "sketches of the reaction's routes from a model of springs: 2 s on 2 vCPUs (AMD EPYC).", "searches for saddles and their ends with a learned potential, and not DFT (249 atoms): 107 s on one shared H100.", "r²SCAN single point in our DFT code, 8 runs (249 atoms): 131 to 359 s each on 16 vCPUs (AMD EPYC, Intel Xeon).", "r²SCAN relaxation of a reaction's end in our DFT code, 15 runs (246 to 249 atoms): 371 to 3,910 s each on 16 vCPUs (AMD EPYC, AMD EPYC 9755, Intel Xeon).", "search of the reaction's routes with the learned potential PET-MAD (249 atoms): 985 s on 16 vCPUs (AMD EPYC).", "r²SCAN relaxation of a reaction's end in our DFT code, 4 runs (249 atoms): 25 to 54 s each on one H100.", "r²SCAN elastic band in our DFT code, 2 runs (249 atoms): 182 to 378 s each on one H100.", "HSE06 relaxation in our DFT code (247 atoms): 280 s on 32 vCPUs (AMD EPYC).", "HSE06 single point with a search for lower states in our DFT code, 2 runs (246 to 247 atoms): 54 to 66 s each on one H200.", "HSE06 relaxation of a reaction's end in our DFT code, 2 runs (249 atoms): 681 to 820 s each on 32 vCPUs (AMD EPYC, Intel Xeon).", "HSE06 elastic band in our DFT code (249 atoms): 17,409 s on 60 vCPUs (AMD EPYC).", "HSE06 single point with a search for lower states in our DFT code, 3 runs (249 atoms): 59 to 77 s each on one H100.", "HSE06 relaxation of a reaction's end in our DFT code (246 atoms): 78 s on one H200.", "HISS single point with a search for lower states in our DFT code, 3 runs (249 atoms): 70 to 97 s each on one H100.", "HISS single point with a search for lower states in our DFT code, 2 runs (246 to 247 atoms): 81 to 89 s each on one H200.", "RPBE single point with a search for lower states in our DFT code, 5 runs (246 to 249 atoms): 78 to 270 s each on 32 vCPUs (AMD EPYC, AMD EPYC 9755, Intel Xeon).", "r²SCAN+rVV10 single point with a search for lower states in our DFT code, 5 runs (246 to 249 atoms): 88 to 859 s each on 32 vCPUs (AMD EPYC, Intel Xeon).", "LC-ωPBE single point with a search for lower states in our DFT code, 3 runs (249 atoms): 141 to 169 s each on one H100.", "LC-ωPBE single point with a search for lower states in our DFT code, 2 runs (246 to 247 atoms): 117 to 198 s each on one H200.", "r²SCAN displacements of hydrogen in our DFT code, 3 runs (249 atoms): 895 to 1,124 s each on 16 vCPUs (AMD EPYC 9755, Intel Xeon)."]}